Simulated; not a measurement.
{"material": "amorphous Ti₀.₉Mg₀.₁O₁.₉ on GaN", "family": "amorphous insulators on GaN and silicon carbide", "design": {"channel": "GaN", "host": "Ti", "guest": "Mg", "share": 0.1, "nitrogen": 0}, "what": "one periodic stack of amorphous Ti₀.₉Mg₀.₁O₁.₉ and GaN(0001), with two interfaces", "formula": "Ga120Mg4Ti35H18N120O83", "method": "Quenched from the melt with the learned potential PET-MAD, and partly relaxed in r²SCAN with the channel's inner planes held. The barriers use this stack's line-up, HSE06 edges for the channel, and dielectric-dependent PBE0 edges for the vibrating glass. The channel is two mirrored halves, whose backs are capped with hydrogen and face each other across a gap.", "check_against_measurements": {"summary": "Barriers for holes were compared with 18 photoemission values from three groups, mostly of simple oxides on GaN. A change of insulator within one group's values was 0.63 eV off, against 1.03 eV for predicting no change, but among the metal oxides alone it was hardly better than predicting no change. Barriers for electrons failed the same check (1.6 eV off, no better than no change), and oxynitrides, the interface's own dipole and the other properties are unchecked.", "properties": {"barrier for holes": {"bar": "missed, with an error in a change of 0.63 eV, where 0.5 was allowed and predicting no change gives 1.03", "least_change_taken_as_resolved": "0.65 eV"}}, "failed": {"barrier for electrons": "an error in a change of 1.63 eV, against a bar of 0.50 and 1.60 for predicting no change"}}, "known_limit": "Against 12 measured cases on GaN and SiC, ten of this method's conduction edges were within about 0.8 eV, as often high as low. MgO's was about 3 eV too low, and that of an oxide of Al and Ti 1.5 eV too high. So a change in the barrier for electrons between insulators was no better than predicting none.", "caveats": ["By our own rule, a cell is partly crystallised if its cations' strongest Bragg peak is over half a perfect crystal's. Glassy ones have 0.15 to 0.4 of it, and some lie between.", "The hybrid's gaps of these glasses can miss those of real films by about 2 eV either way. Silica's is 9.9 eV against a measured 8.9 (Afanas'ev and Stesmans, 2000), and MgO's barriers on GaN are 2.3 eV for holes and 0.1 for electrons, against a measured 1.2 and 2.8 (Supardan and colleagues, 2019)."], "against_photoemission": "This very pair wasn't compared. In the check's TiO₂ on GaN, the insulator's conduction edge over the channel's valence edge is 0.53 eV above one group's measured value, and the barrier for holes is 0.34 eV above one group's measured value. This design may miss by another amount.", "quench_ps": 14.4, "partly_crystallised": false, "strongest_bragg_peak_of_the_cations": 0.204, "barriers_ev": {"electrons": 0.861, "holes": 0.635}, "r2scan_gap_at_one_k_point_ev": 2.408, "largest_force_left_ev_angstrom": 0.11, "structure_from_learned_potential": {"lattice_angstrom": [[9.567, 5.524, 0.0], [-9.567, 5.524, 0.0], [0.0, 0.0, 45.721]], "sites_fractional": [["Ga", 0.0052, 0.506, 0.6118], ["Ga", 0.1613, 0.8345, 0.6125], ["Ga", 0.0041, 0.0056, 0.6146], ["Ga", 0.1698, 0.3412, 0.6129], ["Ga", 0.3408, 0.6793, 0.6113], ["Ga", 0.3362, 0.1702, 0.6146], ["Ga", 0.5002, 0.5092, 0.6162], ["Ga", 0.6674, 0.8422, 0.6133], ["Ga", 0.5013, 0.0062, 0.6097], ["Ga", 0.6694, 0.3385, 0.613], ["Ga", 0.8311, 0.6744, 0.6147], ["Ga", 0.8352, 0.1758, 0.615], ["N", 0.1695, 0.672, 0.5985], ["N", 0.3294, 0.0013, 0.5992], ["N", 0.1709, 0.1726, 0.6006], ["N", 0.3377, 0.5089, 0.5995], ["N", 0.5058, 0.8427, 0.5971], ["N", 0.5022, 0.342, 0.601], ["N", 0.6652, 0.6723, 0.6003], ["N", 0.8378, 0.009, 0.6012], ["N", 0.6704, 0.1747, 0.5984], ["N", 0.8355, 0.508, 0.6007], ["N", 0.9958, 0.8365, 0.5988], ["N", 0.0025, 0.3375, 0.599], ["Ga", 0.1671, 0.6674, 0.5563], ["Ga", 0.3321, 0.0, 0.5566], ["Ga", 0.1672, 0.167, 0.5574], ["Ga", 0.3346, 0.5011, 0.5569], ["Ga", 0.501, 0.8341, 0.5556], ["Ga", 0.5001, 0.3348, 0.5576], ["Ga", 0.6661, 0.6669, 0.5574], ["Ga", 0.8343, 0.0015, 0.5577], ["Ga", 0.6682, 0.1682, 0.5563], ["Ga", 0.8335, 0.5015, 0.5572], ["Ga", 0.9989, 0.8334, 0.5567], ["Ga", 0.0002, 0.3333, 0.5567], ["N", 0.0, 0.5, 0.5429], ["N", 0.1667, 0.8333, 0.5429], ["N", 0.0, 0.0, 0.5429], ["N", 0.1667, 0.3333, 0.5429], ["N", 0.3333, 0.6667, 0.5429], ["N", 0.3333, 0.1667, 0.5429], ["N", 0.5, 0.5, 0.5429], ["N", 0.6667, 0.8333, 0.5429], ["N", 0.5, 0.0, 0.5429], ["N", 0.6667, 0.3333, 0.5429], ["N", 0.8333, 0.6667, 0.5429], ["N", 0.8333, 0.1667, 0.5429], ["Ga", 0.0, 0.5, 0.5001], ["Ga", 0.1667, 0.8333, 0.5001], ["Ga", 0.0, 0.0, 0.5001], ["Ga", 0.1667, 0.3333, 0.5001], ["Ga", 0.3333, 0.6667, 0.5001], ["Ga", 0.3333, 0.1667, 0.5001], ["Ga", 0.5, 0.5, 0.5001], ["Ga", 0.6667, 0.8333, 0.5001], ["Ga", 0.5, 0.0, 0.5001], ["Ga", 0.6667, 0.3333, 0.5001], ["Ga", 0.8333, 0.6667, 0.5001], ["Ga", 0.8333, 0.1667, 0.5001], ["N", 0.1667, 0.6667, 0.4861], ["N", 0.3333, 1.0, 0.4861], ["N", 0.1667, 0.1667, 0.4861], ["N", 0.3333, 0.5, 0.4861], ["N", 0.5, 0.8333, 0.4861], ["N", 0.5, 0.3333, 0.4861], ["N", 0.6667, 0.6667, 0.4861], ["N", 0.8333, 1.0, 0.4861], ["N", 0.6667, 0.1667, 0.4861], ["N", 0.8333, 0.5, 0.4861], ["N", 0.0, 0.8333, 0.4861], ["N", 1.0, 0.3333, 0.4861], ["Ga", 0.1667, 0.6667, 0.4433], ["Ga", 0.3333, 1.0, 0.4433], ["Ga", 0.1667, 0.1667, 0.4433], ["Ga", 0.3333, 0.5, 0.4433], ["Ga", 0.5, 0.8333, 0.4433], ["Ga", 0.5, 0.3333, 0.4433], ["Ga", 0.6667, 0.6667, 0.4433], ["Ga", 0.8333, 1.0, 0.4433], ["Ga", 0.6667, 0.1667, 0.4433], ["Ga", 0.8333, 0.5, 0.4433], ["Ga", 0.0, 0.8333, 0.4433], ["Ga", 1.0, 0.3333, 0.4433], ["N", 0.0, 0.5, 0.4293], ["N", 0.1667, 0.8333, 0.4293], ["N", 0.0, 0.0, 0.4293], ["N", 0.1667, 0.3333, 0.4293], ["N", 0.3333, 0.6667, 0.4293], ["N", 0.3333, 0.1667, 0.4293], ["N", 0.5, 0.5, 0.4293], ["N", 0.6667, 0.8333, 0.4293], ["N", 0.5, 0.0, 0.4293], ["N", 0.6667, 0.3333, 0.4293], ["N", 0.8333, 0.6667, 0.4293], ["N", 0.8333, 0.1667, 0.4293], ["Ga", 0.0, 0.5, 0.3865], ["Ga", 0.1667, 0.8333, 0.3865], ["Ga", 0.0, 0.0, 0.3865], ["Ga", 0.1667, 0.3333, 0.3865], ["Ga", 0.3333, 0.6667, 0.3865], ["Ga", 0.3333, 0.1667, 0.3865], ["Ga", 0.5, 0.5, 0.3865], ["Ga", 0.6667, 0.8333, 0.3865], ["Ga", 0.5, 0.0, 0.3865], ["Ga", 0.6667, 0.3333, 0.3865], ["Ga", 0.8333, 0.6667, 0.3865], ["Ga", 0.8333, 0.1667, 0.3865], ["N", 0.1667, 0.6667, 0.3724], ["N", 0.3333, 1.0, 0.3724], ["N", 0.1667, 0.1667, 0.3724], ["N", 0.3333, 0.5, 0.3724], ["N", 0.5, 0.8333, 0.3724], ["N", 0.5, 0.3333, 0.3724], ["N", 0.6667, 0.6667, 0.3724], ["N", 0.8333, 1.0, 0.3724], ["N", 0.6667, 0.1667, 0.3724], ["N", 0.8333, 0.5, 0.3724], ["N", 0.0, 0.8333, 0.3724], ["N", 1.0, 0.3333, 0.3724], ["H", 0.3333, 1.0, 0.3501], ["H", 0.1667, 0.1667, 0.3501], ["H", 0.3333, 0.5, 0.3501], ["H", 0.5, 0.8333, 0.3501], ["H", 0.6667, 0.6667, 0.3501], ["H", 0.6667, 0.1667, 0.3501], ["H", 0.8333, 0.5, 0.3501], ["H", 0.0, 0.8333, 0.3501], ["H", 1.0, 0.3333, 0.3501], ["Ga", 0.996, 0.4999, 0.9988], ["Ga", 0.1578, 0.8276, 0.9986], ["Ga", 0.9975, 0.9989, 0.002], ["Ga", 0.1658, 0.3287, 0.0014], ["Ga", 0.3268, 0.6645, 0.9998], ["Ga", 0.3314, 0.1625, 0.002], ["Ga", 0.5013, 0.5041, 0.0011], ["Ga", 0.6644, 0.8369, 0.9981], ["Ga", 0.4964, 0.9997, 0.9993], ["Ga", 0.6647, 0.335, 0.0026], ["Ga", 0.8288, 0.6668, 0.0032], ["Ga", 0.832, 0.1688, 0.9982], ["N", 0.1614, 0.6642, 0.0138], ["N", 0.3277, 0.9925, 0.0137], ["N", 0.1662, 0.1649, 0.0155], ["N", 0.3304, 0.4985, 0.0143], ["N", 0.4958, 0.8322, 0.0128], ["N", 0.4955, 0.3342, 0.0148], ["N", 0.664, 0.6722, 0.0148], ["N", 0.8306, 0.0022, 0.0133], ["N", 0.6648, 0.1656, 0.0141], ["N", 0.8316, 0.5003, 0.0153], ["N", 0.9972, 0.8333, 0.0151], ["N", 0.9992, 0.3333, 0.0126], ["Ga", 0.1659, 0.6664, 0.0564], ["Ga", 0.3325, 0.998, 0.0566], ["Ga", 0.1669, 0.1667, 0.0576], ["Ga", 0.3331, 0.5001, 0.0568], ["Ga", 0.4997, 0.8331, 0.056], ["Ga", 0.4993, 0.3337, 0.0573], ["Ga", 0.6662, 0.668, 0.0572], ["Ga", 0.8325, 0.0003, 0.0563], ["Ga", 0.6667, 0.1659, 0.0567], ["Ga", 0.8338, 0.5, 0.0574], ["Ga", 0.0007, 0.8337, 0.0573], ["Ga", 0.9995, 0.3334, 0.0562], ["N", 0.0, 0.5, 0.0708], ["N", 0.1667, 0.8333, 0.0708], ["N", 0.0, 0.0, 0.0708], ["N", 0.1667, 0.3333, 0.0708], ["N", 0.3333, 0.6667, 0.0708], ["N", 0.3333, 0.1667, 0.0708], ["N", 0.5, 0.5, 0.0708], ["N", 0.6667, 0.8333, 0.0708], ["N", 0.5, 0.0, 0.0708], ["N", 0.6667, 0.3333, 0.0708], ["N", 0.8333, 0.6667, 0.0708], ["N", 0.8333, 0.1667, 0.0708], ["Ga", 0.0, 0.5, 0.1136], ["Ga", 0.1667, 0.8333, 0.1136], ["Ga", 0.0, 0.0, 0.1136], ["Ga", 0.1667, 0.3333, 0.1136], ["Ga", 0.3333, 0.6667, 0.1136], ["Ga", 0.3333, 0.1667, 0.1136], ["Ga", 0.5, 0.5, 0.1136], ["Ga", 0.6667, 0.8333, 0.1136], ["Ga", 0.5, 0.0, 0.1136], ["Ga", 0.6667, 0.3333, 0.1136], ["Ga", 0.8333, 0.6667, 0.1136], ["Ga", 0.8333, 0.1667, 0.1136], ["N", 0.1667, 0.6667, 0.1276], ["N", 0.3333, 1.0, 0.1276], ["N", 0.1667, 0.1667, 0.1276], ["N", 0.3333, 0.5, 0.1276], ["N", 0.5, 0.8333, 0.1276], ["N", 0.5, 0.3333, 0.1276], ["N", 0.6667, 0.6667, 0.1276], ["N", 0.8333, 1.0, 0.1276], ["N", 0.6667, 0.1667, 0.1276], ["N", 0.8333, 0.5, 0.1276], ["N", 0.0, 0.8333, 0.1276], ["N", 1.0, 0.3333, 0.1276], ["Ga", 0.1667, 0.6667, 0.1704], ["Ga", 0.3333, 1.0, 0.1704], ["Ga", 0.1667, 0.1667, 0.1704], ["Ga", 0.3333, 0.5, 0.1704], ["Ga", 0.5, 0.8333, 0.1704], ["Ga", 0.5, 0.3333, 0.1704], ["Ga", 0.6667, 0.6667, 0.1704], ["Ga", 0.8333, 1.0, 0.1704], ["Ga", 0.6667, 0.1667, 0.1704], ["Ga", 0.8333, 0.5, 0.1704], ["Ga", 0.0, 0.8333, 0.1704], ["Ga", 1.0, 0.3333, 0.1704], ["N", 0.0, 0.5, 0.1844], ["N", 0.1667, 0.8333, 0.1844], ["N", 0.0, 0.0, 0.1844], ["N", 0.1667, 0.3333, 0.1844], ["N", 0.3333, 0.6667, 0.1844], ["N", 0.3333, 0.1667, 0.1844], ["N", 0.5, 0.5, 0.1844], ["N", 0.6667, 0.8333, 0.1844], ["N", 0.5, 0.0, 0.1844], ["N", 0.6667, 0.3333, 0.1844], ["N", 0.8333, 0.6667, 0.1844], ["N", 0.8333, 0.1667, 0.1844], ["Ga", 0.0, 0.5, 0.2272], ["Ga", 0.1667, 0.8333, 0.2272], ["Ga", 0.0, 0.0, 0.2272], ["Ga", 0.1667, 0.3333, 0.2272], ["Ga", 0.3333, 0.6667, 0.2272], ["Ga", 0.3333, 0.1667, 0.2272], ["Ga", 0.5, 0.5, 0.2272], ["Ga", 0.6667, 0.8333, 0.2272], ["Ga", 0.5, 0.0, 0.2272], ["Ga", 0.6667, 0.3333, 0.2272], ["Ga", 0.8333, 0.6667, 0.2272], ["Ga", 0.8333, 0.1667, 0.2272], ["N", 0.1667, 0.6667, 0.2412], ["N", 0.3333, 1.0, 0.2412], ["N", 0.1667, 0.1667, 0.2412], ["N", 0.3333, 0.5, 0.2412], ["N", 0.5, 0.8333, 0.2412], ["N", 0.5, 0.3333, 0.2412], ["N", 0.6667, 0.6667, 0.2412], ["N", 0.8333, 1.0, 0.2412], ["N", 0.6667, 0.1667, 0.2412], ["N", 0.8333, 0.5, 0.2412], ["N", 0.0, 0.8333, 0.2412], ["N", 1.0, 0.3333, 0.2412], ["H", 0.3333, 1.0, 0.2635], ["H", 0.1667, 0.1667, 0.2635], ["H", 0.3333, 0.5, 0.2635], ["H", 0.5, 0.8333, 0.2635], ["H", 0.6667, 0.6667, 0.2635], ["H", 0.6667, 0.1667, 0.2635], ["H", 0.8333, 0.5, 0.2635], ["H", 0.0, 0.8333, 0.2635], ["H", 1.0, 0.3333, 0.2635], ["O", 0.1446, 0.3936, 0.7519], ["O", 0.6406, 0.3345, 0.9631], ["O", 0.1435, 0.6761, 0.7401], ["O", 0.4174, 0.5088, 0.854], ["Ti", 0.9794, 0.213, 0.8194], ["O", 0.0683, 0.8679, 0.8593], ["Ti", 0.9526, 0.2857, 0.7421], ["Ti", 0.5696, 0.0834, 0.7446], ["O", 0.3786, 0.9013, 0.7486], ["O", 0.3171, 0.2588, 0.8681], ["O", 0.2232, 0.9521, 0.7791], ["O", 0.7316, 0.8457, 0.7556], ["O", 0.8454, 0.9456, 0.8744], ["O", 0.9727, 0.1533, 0.7211], ["Ti", 0.9571, 0.7177, 0.835], ["O", 0.9635, 0.5927, 0.8069], ["Ti", 0.388, 0.2507, 0.725], ["Ti", 0.3228, 0.462, 0.6788], ["O", 0.1102, 0.7924, 0.6513], ["O", 0.3771, 0.1657, 0.6537], ["O", 0.9688, 0.37, 0.9015], ["O", 0.6274, 0.6099, 0.711], ["O", 0.2191, 0.5971, 0.8595], ["Ti", 0.5737, 0.2098, 0.8405], ["Ti", 0.3314, 0.4968, 0.9464], ["O", 0.1065, 0.3205, 0.8496], ["O", 0.0273, 0.0229, 0.9625], ["Ti", 0.7569, 0.5356, 0.8799], ["Mg", 0.1799, 0.6755, 0.6712], ["Ti", 0.4516, 0.4207, 0.8879], ["O", 0.066, 0.9694, 0.7459], ["O", 0.1964, 0.3699, 0.6523], ["O", 0.8417, 0.5149, 0.6971], ["Ti", 0.5208, 0.1791, 0.6734], ["O", 0.6438, 0.8512, 0.6533], ["O", 0.8223, 0.4929, 0.9159], ["Ti", 0.282, 0.3294, 0.8372], ["O", 0.6646, 0.1977, 0.919], ["O", 0.5017, 0.5286, 0.6579], ["Ti", 0.3789, 0.93, 0.7957], ["Ti", 0.5329, 0.352, 0.7851], ["O", 0.1973, 0.3159, 0.9602], ["O", 0.3429, 0.4765, 0.9086], ["O", 0.3334, 0.765, 0.8111], ["O", 0.8224, 0.1764, 0.957], ["O", 0.136, 0.1704, 0.8127], ["O", 0.9464, 0.2929, 0.7868], ["Ti", 0.4832, 0.8811, 0.6755], ["O", 0.3077, 0.334, 0.7048], ["O", 0.5047, 0.5444, 0.9612], ["O", 0.8098, 0.6631, 0.9631], ["O", 0.7535, 0.1358, 0.7474], ["Ti", 0.9448, 0.663, 0.9406], ["O", 0.8552, 0.6679, 0.7481], ["Mg", 0.6771, 0.6903, 0.9373], ["O", 0.4197, 0.0607, 0.8252], ["Ti", 0.0326, 0.4558, 0.8651], ["Ti", 0.3687, 0.6497, 0.8367], ["O", 0.955, 0.4896, 0.9591], ["O", 0.6763, 0.3236, 0.8065], ["O", 0.5218, 0.029, 0.6496], ["Ti", 0.8463, 0.3476, 0.9301], ["O", 0.6321, 0.5752, 0.9003], ["O", 0.8775, 0.4327, 0.7563], ["O", 0.7882, 0.6595, 0.8491], ["Ti", 0.9403, 0.5835, 0.7307], ["O", 0.67, 0.8618, 0.9572], ["O", 0.5541, 0.07, 0.7027], ["O", 0.2985, 0.0657, 0.7164], ["O", 0.5448, 0.8077, 0.8483], ["O", 0.4527, 0.2909, 0.9165], ["O", 0.2662, 0.5741, 0.6986], ["O", 0.5104, 0.0198, 0.9583], ["O", 0.3271, 0.1362, 0.9613], ["O", 0.0254, 0.9853, 0.6539], ["O", 0.5215, 0.2162, 0.7552], ["O", 0.8087, 0.6902, 0.6563], ["Ti", 0.8721, 0.4132, 0.7983], ["O", 0.407, 0.6385, 0.7521], ["Ti", 0.31, 0.4645, 0.7678], ["O", 0.9662, 0.8511, 0.8066], ["O", 0.9412, 0.0575, 0.7762], ["Ti", 0.0781, 0.0057, 0.7888], ["Ti", 0.6908, 0.9659, 0.8617], ["O", 0.6491, 0.1194, 0.8561], ["Ti", 0.879, 0.3746, 0.6742], ["O", 0.0182, 0.5094, 0.6525], ["Mg", 0.7381, 0.9983, 0.7841], ["Ti", 0.9867, 0.8296, 0.6728], ["Ti", 0.5181, 0.2063, 0.9393], ["Ti", 0.9151, 0.9877, 0.7368], ["O", 0.9651, 0.3812, 0.7082], ["O", 0.3584, 0.7301, 0.65], ["O", 0.3213, 0.8288, 0.6966], ["Ti", 0.6721, 0.7672, 0.6859], ["O", 0.9148, 0.7655, 0.9115], ["O", 0.1012, 0.7794, 0.9602], ["O", 0.5404, 0.3166, 0.7013], ["O", 0.6452, 0.9592, 0.9024], ["O", 0.9498, 0.57, 0.8654], ["O", 0.3035, 0.4954, 0.8068], ["O", 0.552, 0.8105, 0.7047], ["Mg", 0.6661, 0.4982, 0.6802], ["Ti", 0.6616, 0.0185, 0.9386], ["O", 0.8125, 0.0575, 0.8263], ["O", 0.8435, 0.221, 0.654], ["Ti", 0.3177, 0.7084, 0.7287], ["O", 0.6796, 0.338, 0.6549], ["O", 0.0561, 0.7939, 0.7077], ["Ti", 0.9853, 0.9197, 0.8865], ["O", 0.4293, 0.3094, 0.8158], ["O", 0.5636, 0.0048, 0.7842], ["O", 0.296, 0.6263, 0.9603], ["O", 0.847, 0.8718, 0.7006], ["O", 0.3707, 0.3312, 0.7605], ["Ti", 0.1751, 0.1408, 0.9429], ["O", 0.1196, 0.0734, 0.9072], ["Ti", 0.6923, 0.6676, 0.7492], ["O", 0.6154, 0.3708, 0.8663], ["O", 0.9119, 0.3494, 0.835], ["O", 0.6082, 0.5392, 0.7782], ["Ti", 0.2014, 0.902, 0.7362]]}, "structure_after_r2scan": {"lattice_angstrom": [[9.567, 5.524, 0.0], [-9.567, 5.524, 0.0], [0.0, 0.0, 45.721]], "sites_fractional": [["Ga", 0.005, 0.5028, 0.6121], ["Ga", 0.1618, 0.8315, 0.6125], ["Ga", 0.004, 0.0013, 0.6149], ["Ga", 0.1692, 0.3373, 0.6131], ["Ga", 0.3398, 0.6764, 0.6119], ["Ga", 0.3368, 0.1672, 0.6145], ["Ga", 0.4995, 0.5044, 0.616], ["Ga", 0.667, 0.8379, 0.6139], ["Ga", 0.5007, 0.0022, 0.6098], ["Ga", 0.669, 0.3346, 0.6131], ["Ga", 0.8314, 0.6701, 0.6146], ["Ga", 0.8346, 0.1716, 0.6145], ["N", 0.169, 0.6688, 0.5985], ["N", 0.3298, 0.9986, 0.5992], ["N", 0.1705, 0.1689, 0.6007], ["N", 0.3371, 0.506, 0.5998], ["N", 0.506, 0.8392, 0.5975], ["N", 0.5025, 0.3387, 0.6007], ["N", 0.6653, 0.6691, 0.6006], ["N", 0.8372, 0.0046, 0.6013], ["N", 0.6694, 0.1709, 0.5984], ["N", 0.8354, 0.5042, 0.6006], ["N", 0.996, 0.8331, 0.5988], ["N", 0.0024, 0.3348, 0.5991], ["Ga", 0.1671, 0.6671, 0.5564], ["Ga", 0.3321, 0.9997, 0.5566], ["Ga", 0.1671, 0.1665, 0.5575], ["Ga", 0.3344, 0.5009, 0.5572], ["Ga", 0.5011, 0.8338, 0.5558], ["Ga", 0.5002, 0.3345, 0.5576], ["Ga", 0.6662, 0.6667, 0.5576], ["Ga", 0.8341, 0.0008, 0.5578], ["Ga", 0.6679, 0.1678, 0.5564], ["Ga", 0.8336, 0.5011, 0.5573], ["Ga", 0.9989, 0.8331, 0.5568], ["Ga", 0.0003, 0.3332, 0.5568], ["N", 0.0, 0.5, 0.5429], ["N", 0.1667, 0.8333, 0.5429], ["N", 0.0, 0.0, 0.5429], ["N", 0.1667, 0.3333, 0.5429], ["N", 0.3333, 0.6667, 0.5429], ["N", 0.3333, 0.1667, 0.5429], ["N", 0.5, 0.5, 0.5429], ["N", 0.6667, 0.8333, 0.5429], ["N", 0.5, 0.0, 0.5429], ["N", 0.6667, 0.3333, 0.5429], ["N", 0.8333, 0.6667, 0.5429], ["N", 0.8333, 0.1667, 0.5429], ["Ga", 0.0, 0.5, 0.5001], ["Ga", 0.1667, 0.8333, 0.5001], ["Ga", 0.0, 0.0, 0.5001], ["Ga", 0.1667, 0.3333, 0.5001], ["Ga", 0.3333, 0.6667, 0.5001], ["Ga", 0.3333, 0.1667, 0.5001], ["Ga", 0.5, 0.5, 0.5001], ["Ga", 0.6667, 0.8333, 0.5001], ["Ga", 0.5, 0.0, 0.5001], ["Ga", 0.6667, 0.3333, 0.5001], ["Ga", 0.8333, 0.6667, 0.5001], ["Ga", 0.8333, 0.1667, 0.5001], ["N", 0.1667, 0.6667, 0.4861], ["N", 0.3333, 1.0, 0.4861], ["N", 0.1667, 0.1667, 0.4861], ["N", 0.3333, 0.5, 0.4861], ["N", 0.5, 0.8333, 0.4861], ["N", 0.5, 0.3333, 0.4861], ["N", 0.6667, 0.6667, 0.4861], ["N", 0.8333, 1.0, 0.4861], ["N", 0.6667, 0.1667, 0.4861], ["N", 0.8333, 0.5, 0.4861], ["N", 0.0, 0.8333, 0.4861], ["N", 1.0, 0.3333, 0.4861], ["Ga", 0.1667, 0.6667, 0.4433], ["Ga", 0.3333, 1.0, 0.4433], ["Ga", 0.1667, 0.1667, 0.4433], ["Ga", 0.3333, 0.5, 0.4433], ["Ga", 0.5, 0.8333, 0.4433], ["Ga", 0.5, 0.3333, 0.4433], ["Ga", 0.6667, 0.6667, 0.4433], ["Ga", 0.8333, 1.0, 0.4433], ["Ga", 0.6667, 0.1667, 0.4433], ["Ga", 0.8333, 0.5, 0.4433], ["Ga", 0.0, 0.8333, 0.4433], ["Ga", 1.0, 0.3333, 0.4433], ["N", 0.0, 0.5, 0.4293], ["N", 0.1667, 0.8333, 0.4293], ["N", 0.0, 0.0, 0.4293], ["N", 0.1667, 0.3333, 0.4293], ["N", 0.3333, 0.6667, 0.4293], ["N", 0.3333, 0.1667, 0.4293], ["N", 0.5, 0.5, 0.4293], ["N", 0.6667, 0.8333, 0.4293], ["N", 0.5, 0.0, 0.4293], ["N", 0.6667, 0.3333, 0.4293], ["N", 0.8333, 0.6667, 0.4293], ["N", 0.8333, 0.1667, 0.4293], ["Ga", 0.0, 0.5, 0.3865], ["Ga", 0.1667, 0.8333, 0.3865], ["Ga", 0.0, 0.0, 0.3865], ["Ga", 0.1667, 0.3333, 0.3865], ["Ga", 0.3333, 0.6667, 0.3865], ["Ga", 0.3333, 0.1667, 0.3865], ["Ga", 0.5, 0.5, 0.3865], ["Ga", 0.6667, 0.8333, 0.3865], ["Ga", 0.5, 0.0, 0.3865], ["Ga", 0.6667, 0.3333, 0.3865], ["Ga", 0.8333, 0.6667, 0.3865], ["Ga", 0.8333, 0.1667, 0.3865], ["N", 0.1667, 0.6667, 0.3724], ["N", 0.3333, 1.0, 0.3724], ["N", 0.1667, 0.1667, 0.3724], ["N", 0.3333, 0.5, 0.3724], ["N", 0.5, 0.8333, 0.3724], ["N", 0.5, 0.3333, 0.3724], ["N", 0.6667, 0.6667, 0.3724], ["N", 0.8333, 1.0, 0.3724], ["N", 0.6667, 0.1667, 0.3724], ["N", 0.8333, 0.5, 0.3724], ["N", 0.0, 0.8333, 0.3724], ["N", 1.0, 0.3333, 0.3724], ["H", 0.3333, 1.0, 0.3501], ["H", 0.1667, 0.1667, 0.3501], ["H", 0.3333, 0.5, 0.3501], ["H", 0.5, 0.8333, 0.3501], ["H", 0.6667, 0.6667, 0.3501], ["H", 0.6667, 0.1667, 0.3501], ["H", 0.8333, 0.5, 0.3501], ["H", 0.0, 0.8333, 0.3501], ["H", 1.0, 0.3333, 0.3501], ["Ga", 0.9971, 0.496, 0.9989], ["Ga", 0.1585, 0.8243, 0.9985], ["Ga", 0.999, 0.997, 0.0018], ["Ga", 0.1679, 0.326, 0.0012], ["Ga", 0.3283, 0.662, 0.9995], ["Ga", 0.3327, 0.1594, 0.0018], ["Ga", 0.5034, 0.502, 0.0007], ["Ga", 0.666, 0.8331, 0.9981], ["Ga", 0.4977, 0.9963, 0.9991], ["Ga", 0.666, 0.332, 0.0022], ["Ga", 0.8304, 0.6635, 0.0034], ["Ga", 0.8325, 0.1649, 0.9984], ["N", 0.1627, 0.6612, 0.0138], ["N", 0.329, 0.9896, 0.0137], ["N", 0.1678, 0.1625, 0.0155], ["N", 0.3325, 0.4964, 0.0141], ["N", 0.4975, 0.8294, 0.0128], ["N", 0.4972, 0.3318, 0.0143], ["N", 0.6656, 0.6692, 0.0148], ["N", 0.8319, 0.9993, 0.0134], ["N", 0.6657, 0.1628, 0.0141], ["N", 0.8329, 0.4968, 0.0153], ["N", 0.9983, 0.831, 0.0149], ["N", 0.0008, 0.3298, 0.0126], ["Ga", 0.1661, 0.666, 0.0563], ["Ga", 0.3327, 0.9976, 0.0565], ["Ga", 0.167, 0.1665, 0.0575], ["Ga", 0.3333, 0.4999, 0.0567], ["Ga", 0.4997, 0.8328, 0.056], ["Ga", 0.4995, 0.3336, 0.057], ["Ga", 0.6663, 0.6678, 0.0571], ["Ga", 0.8326, 1.0, 0.0563], ["Ga", 0.6666, 0.1656, 0.0566], ["Ga", 0.8338, 0.4995, 0.0574], ["Ga", 0.0007, 0.8335, 0.0572], ["Ga", 0.9998, 0.3329, 0.0561], ["N", 0.0, 0.5, 0.0708], ["N", 0.1667, 0.8333, 0.0708], ["N", 0.0, 0.0, 0.0708], ["N", 0.1667, 0.3333, 0.0708], ["N", 0.3333, 0.6667, 0.0708], ["N", 0.3333, 0.1667, 0.0708], ["N", 0.5, 0.5, 0.0708], ["N", 0.6667, 0.8333, 0.0708], ["N", 0.5, 0.0, 0.0708], ["N", 0.6667, 0.3333, 0.0708], ["N", 0.8333, 0.6667, 0.0708], ["N", 0.8333, 0.1667, 0.0708], ["Ga", 0.0, 0.5, 0.1136], ["Ga", 0.1667, 0.8333, 0.1136], ["Ga", 0.0, 0.0, 0.1136], ["Ga", 0.1667, 0.3333, 0.1136], ["Ga", 0.3333, 0.6667, 0.1136], ["Ga", 0.3333, 0.1667, 0.1136], ["Ga", 0.5, 0.5, 0.1136], ["Ga", 0.6667, 0.8333, 0.1136], ["Ga", 0.5, 0.0, 0.1136], ["Ga", 0.6667, 0.3333, 0.1136], ["Ga", 0.8333, 0.6667, 0.1136], ["Ga", 0.8333, 0.1667, 0.1136], ["N", 0.1667, 0.6667, 0.1276], ["N", 0.3333, 1.0, 0.1276], ["N", 0.1667, 0.1667, 0.1276], ["N", 0.3333, 0.5, 0.1276], ["N", 0.5, 0.8333, 0.1276], ["N", 0.5, 0.3333, 0.1276], ["N", 0.6667, 0.6667, 0.1276], ["N", 0.8333, 1.0, 0.1276], ["N", 0.6667, 0.1667, 0.1276], ["N", 0.8333, 0.5, 0.1276], ["N", 0.0, 0.8333, 0.1276], ["N", 1.0, 0.3333, 0.1276], ["Ga", 0.1667, 0.6667, 0.1704], ["Ga", 0.3333, 1.0, 0.1704], ["Ga", 0.1667, 0.1667, 0.1704], ["Ga", 0.3333, 0.5, 0.1704], ["Ga", 0.5, 0.8333, 0.1704], ["Ga", 0.5, 0.3333, 0.1704], ["Ga", 0.6667, 0.6667, 0.1704], ["Ga", 0.8333, 1.0, 0.1704], ["Ga", 0.6667, 0.1667, 0.1704], ["Ga", 0.8333, 0.5, 0.1704], ["Ga", 0.0, 0.8333, 0.1704], ["Ga", 1.0, 0.3333, 0.1704], ["N", 0.0, 0.5, 0.1844], ["N", 0.1667, 0.8333, 0.1844], ["N", 0.0, 0.0, 0.1844], ["N", 0.1667, 0.3333, 0.1844], ["N", 0.3333, 0.6667, 0.1844], ["N", 0.3333, 0.1667, 0.1844], ["N", 0.5, 0.5, 0.1844], ["N", 0.6667, 0.8333, 0.1844], ["N", 0.5, 0.0, 0.1844], ["N", 0.6667, 0.3333, 0.1844], ["N", 0.8333, 0.6667, 0.1844], ["N", 0.8333, 0.1667, 0.1844], ["Ga", 0.0, 0.5, 0.2272], ["Ga", 0.1667, 0.8333, 0.2272], ["Ga", 0.0, 0.0, 0.2272], ["Ga", 0.1667, 0.3333, 0.2272], ["Ga", 0.3333, 0.6667, 0.2272], ["Ga", 0.3333, 0.1667, 0.2272], ["Ga", 0.5, 0.5, 0.2272], ["Ga", 0.6667, 0.8333, 0.2272], ["Ga", 0.5, 0.0, 0.2272], ["Ga", 0.6667, 0.3333, 0.2272], ["Ga", 0.8333, 0.6667, 0.2272], ["Ga", 0.8333, 0.1667, 0.2272], ["N", 0.1667, 0.6667, 0.2412], ["N", 0.3333, 1.0, 0.2412], ["N", 0.1667, 0.1667, 0.2412], ["N", 0.3333, 0.5, 0.2412], ["N", 0.5, 0.8333, 0.2412], ["N", 0.5, 0.3333, 0.2412], ["N", 0.6667, 0.6667, 0.2412], ["N", 0.8333, 1.0, 0.2412], ["N", 0.6667, 0.1667, 0.2412], ["N", 0.8333, 0.5, 0.2412], ["N", 0.0, 0.8333, 0.2412], ["N", 1.0, 0.3333, 0.2412], ["H", 0.3333, 1.0, 0.2635], ["H", 0.1667, 0.1667, 0.2635], ["H", 0.3333, 0.5, 0.2635], ["H", 0.5, 0.8333, 0.2635], ["H", 0.6667, 0.6667, 0.2635], ["H", 0.6667, 0.1667, 0.2635], ["H", 0.8333, 0.5, 0.2635], ["H", 0.0, 0.8333, 0.2635], ["H", 1.0, 0.3333, 0.2635], ["O", 0.1552, 0.3883, 0.7517], ["O", 0.6432, 0.3217, 0.9627], ["O", 0.1529, 0.664, 0.7406], ["O", 0.4221, 0.4895, 0.8535], ["Ti", 0.9845, 0.1861, 0.8194], ["O", 0.0672, 0.8369, 0.8622], ["Ti", 0.9637, 0.2724, 0.7415], ["Ti", 0.5791, 0.0668, 0.744], ["O", 0.3932, 0.8839, 0.7484], ["O", 0.3225, 0.2421, 0.8686], ["O", 0.2364, 0.9323, 0.7774], ["O", 0.7338, 0.826, 0.7559], ["O", 0.8493, 0.9229, 0.8748], ["O", 0.9936, 0.139, 0.7239], ["Ti", 0.9646, 0.6898, 0.8362], ["O", 0.9751, 0.568, 0.8076], ["Ti", 0.3857, 0.2301, 0.7246], ["Ti", 0.3241, 0.4456, 0.6786], ["O", 0.1141, 0.7898, 0.6513], ["O", 0.3811, 0.163, 0.6533], ["O", 0.9687, 0.3482, 0.9017], ["O", 0.6279, 0.5984, 0.7102], ["O", 0.2201, 0.574, 0.8584], ["Ti", 0.5827, 0.186, 0.8389], ["Ti", 0.3364, 0.4926, 0.9463], ["O", 0.1115, 0.2973, 0.8495], ["O", 0.0293, 0.0187, 0.9623], ["Ti", 0.7566, 0.5067, 0.8786], ["Mg", 0.1778, 0.6705, 0.6721], ["Ti", 0.4494, 0.4085, 0.8883], ["O", 0.0701, 0.94, 0.746], ["O", 0.1943, 0.3563, 0.6526], ["O", 0.8392, 0.4924, 0.6986], ["Ti", 0.522, 0.1706, 0.6731], ["O", 0.6432, 0.8391, 0.6541], ["O", 0.8268, 0.4794, 0.9157], ["Ti", 0.2867, 0.3059, 0.8368], ["O", 0.6665, 0.1856, 0.9185], ["O", 0.4984, 0.5134, 0.6575], ["Ti", 0.3896, 0.9099, 0.7946], ["Ti", 0.5353, 0.3289, 0.7846], ["O", 0.2039, 0.3123, 0.9604], ["O", 0.3437, 0.4684, 0.9084], ["O", 0.3452, 0.7436, 0.8095], ["O", 0.8228, 0.1659, 0.9573], ["O", 0.1427, 0.1457, 0.8132], ["O", 0.9517, 0.2643, 0.7865], ["Ti", 0.4819, 0.8738, 0.6764], ["O", 0.3096, 0.3191, 0.7051], ["O", 0.5096, 0.5381, 0.9604], ["O", 0.8074, 0.6446, 0.9636], ["O", 0.7634, 0.1186, 0.7458], ["Ti", 0.9446, 0.6471, 0.9414], ["O", 0.8499, 0.6441, 0.7486], ["Mg", 0.6877, 0.6776, 0.9353], ["O", 0.4252, 0.0396, 0.8242], ["Ti", 0.0354, 0.4284, 0.8647], ["Ti", 0.3719, 0.627, 0.8363], ["O", 0.9566, 0.4785, 0.9593], ["O", 0.6841, 0.3043, 0.805], ["O", 0.5188, 0.0188, 0.6497], ["Ti", 0.8475, 0.3326, 0.93], ["O", 0.6334, 0.5524, 0.8989], ["O", 0.8952, 0.4179, 0.7561], ["O", 0.7904, 0.6281, 0.8473], ["Ti", 0.945, 0.571, 0.7309], ["O", 0.6736, 0.8539, 0.9574], ["O", 0.5582, 0.0572, 0.7021], ["O", 0.3009, 0.0469, 0.7149], ["O", 0.5479, 0.7838, 0.8491], ["O", 0.4523, 0.2787, 0.9171], ["O", 0.2745, 0.5643, 0.6981], ["O", 0.5117, 0.0098, 0.9582], ["O", 0.3273, 0.127, 0.9615], ["O", 0.0198, 0.973, 0.654], ["O", 0.5268, 0.1962, 0.7547], ["O", 0.813, 0.6774, 0.6563], ["Ti", 0.8814, 0.3901, 0.7978], ["O", 0.4198, 0.619, 0.7515], ["Ti", 0.3192, 0.4455, 0.7676], ["O", 0.9863, 0.8273, 0.8074], ["O", 0.9467, 0.0262, 0.7778], ["Ti", 0.0905, 0.981, 0.789], ["Ti", 0.6942, 0.9425, 0.862], ["O", 0.6541, 0.0929, 0.8551], ["Ti", 0.8819, 0.3629, 0.6743], ["O", 0.0185, 0.5034, 0.6528], ["Mg", 0.7456, 0.9784, 0.7842], ["Ti", 0.986, 0.8184, 0.6728], ["Ti", 0.5201, 0.1935, 0.9388], ["Ti", 0.9249, 0.9682, 0.7382], ["O", 0.9722, 0.3598, 0.7066], ["O", 0.3556, 0.7268, 0.6505], ["O", 0.3193, 0.8174, 0.6982], ["Ti", 0.6731, 0.7608, 0.6874], ["O", 0.9059, 0.7506, 0.9136], ["O", 0.0998, 0.7697, 0.9605], ["O", 0.5426, 0.3035, 0.7019], ["O", 0.6507, 0.944, 0.9027], ["O", 0.9521, 0.5437, 0.8657], ["O", 0.3076, 0.4721, 0.8065], ["O", 0.5506, 0.8008, 0.7059], ["Mg", 0.6683, 0.4856, 0.6805], ["Ti", 0.6634, 0.0059, 0.9386], ["O", 0.8177, 0.0309, 0.8266], ["O", 0.8415, 0.2098, 0.6536], ["Ti", 0.3271, 0.6897, 0.729], ["O", 0.6795, 0.3302, 0.6546], ["O", 0.0553, 0.7668, 0.707], ["Ti", 0.9887, 0.8999, 0.8879], ["O", 0.4357, 0.287, 0.816], ["O", 0.5765, 0.9926, 0.7841], ["O", 0.3023, 0.6236, 0.96], ["O", 0.8505, 0.8589, 0.7013], ["O", 0.3648, 0.2991, 0.761], ["Ti", 0.1787, 0.1332, 0.9427], ["O", 0.1258, 0.0578, 0.9075], ["Ti", 0.6881, 0.6475, 0.749], ["O", 0.6233, 0.3407, 0.8654], ["O", 0.9137, 0.3218, 0.8349], ["O", 0.597, 0.5135, 0.777], ["Ti", 0.2112, 0.8794, 0.7347]]}, "definitions": "The barrier for holes is the channel's valence edge less the insulator's, and that for electrons is the insulator's conduction edge less the channel's. By our own rule, the glass's valence edge passes over one filled level for every 20 anions, which in oxides usually puts it 0.2 to 0.7 eV under the highest, and with nitrogen can put it further. Its conduction edge passes over up to as many empty levels that are spread over fewer than ten atoms.", "run_times": ["r²SCAN and HSE06 on the channel's crystal (4 atoms): 11 s on 16 vCPUs (Intel Xeon).", "melt, quench and vibrations of the glass with PET-MAD, 6 runs (107 atoms): 1,479 to 1,655 s each on 4 vCPUs (Intel Xeon).", "r²SCAN relaxation of the glass in the DFT code, 6 runs (107 atoms): 259 to 1,138 s each on 16 vCPUs (Intel Xeon).", "levels of the glass in the DFT code, once with HSE06 and twice with dielectric-dependent PBE0, 6 runs (107 atoms): 349 to 669 s each on 16 vCPUs (AMD EPYC, Intel Xeon).", "melt and quench of the insulator on the channel with PET-MAD, 10 runs (290 atoms): 891 to 1,621 s each on 16 vCPUs (AMD EPYC, Intel Xeon).", "r²SCAN relaxation of the stack in the DFT code, 10 runs (380 atoms): 381 to 941 s each on 16 vCPUs (AMD EPYC, Intel Xeon)."]}